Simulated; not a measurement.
{"formula": "Sr2CuF6", "space_group": "Cmce", "property": "electric field gradients and quadrupole couplings", "method": {"name": "r²SCAN", "program": "dft", "known_error": "In our tests on 74 crystals, none a known magnet or with a U, 83 quadrupole couplings lay typically 10% from the measured ones, but small ones can be far off, and in four salts with nearly degenerate d orbitals Fe's Mössbauer splittings were mostly 1.6 to 3 times too large."}, "notes": ["The gradients are for atoms at rest. Vzz is the tensor's principal value of largest size. A coupling is the size of eQVzz/h, for the isotope's tabulated quadrupole moment Q (Stone, IAEA, INDC(NDS)-0833, 2021). A site's number counts its element's sites in the structure's order.", "The gradients are those of the magnetic state, whose order, uneven filling of the orbitals or slight distortion can give a site a gradient or an asymmetry that the structure's symmetry forbids. Where it makes a site's atoms differ, the largest is given. An NQR line leaves out the hyperfine field of that order, which would split it.", "The remaining notes are on the crystal's structure and ground state.", "r²SCAN can choose the wrong magnetic order, or give one to a crystal that really has none."], "caution": "Some of these results are doubtful; see the notes after them.", "structure": {"cell": {"a": 16.401, "b": 5.72, "c": 5.716}, "sites": [["Sr", "8d", 0.3384, 0, 0], ["Cu", "4a", 0, 0, 0], ["F", "8e", 0.25, 0.2564, 0.25], ["F", "16g", 0.0805, 0.1667, 0.1671]], "relaxed_in": "r²SCAN", "starting_structure": "a measured one from the Crystallography Open Database"}, "values": {"sites": {"Sr": {"Vzz_1e21_V_per_m2": 1.35, "asymmetry": 0.93, "isotope": "87Sr", "quadrupole_coupling_size_MHz": 9.97, "highest_NQR_line_MHz": 1.54}, "Cu": {"Vzz_1e21_V_per_m2": -12.4, "asymmetry": 0.03, "Vzz_axis": "at 90° to its shortest bond (to F)", "isotope": "63Cu", "quadrupole_coupling_size_MHz": 66.1, "highest_NQR_line_MHz": 33.1}, "F1": {"Vzz_1e21_V_per_m2": 0.75, "asymmetry": 0.36}, "F2": {"Vzz_1e21_V_per_m2": 8.58, "asymmetry": 0.32}}}, "ground_state": {"method": "r²SCAN", "program": "dft", "energy_above_hull_meV_per_atom": 2, "magnetic_order": "ferromagnetic", "kind_of_order_is_decided_in_this_method": false}, "notes_on_the_results": {"notes": ["By Löwdin's projections, Cu's d orbitals hold 9.19 electrons, and dxy + dx²−y² − (dxz + dyz)/2 − dz² is −0.69, with z along the axis of Vzz. These counts move charge from anions to cations, so they compare only between sites with like neighbours, and to about 0.03 electron. A positive imbalance makes Vzz more positive, but uneven p orbitals, which aren't counted, often outweigh it.", "Where the asymmetry is near 1, Vzz's sign and axis say little.", "The remaining notes are on the crystal's structure and ground state.", "Learned potentials relaxed some other structures of this formula and put them higher, and DFT didn't calculate them, so one may still be lower.", "The magnetic order is undecided, since the lowest states are too close to rank with confidence.", "Without a U, the gap in r²SCAN of a compound with moments on an open d shell can be several times too narrow."]}, "run_times": {"this_property": ["r²SCAN single point with electric field gradients (18 atoms, 160 k-points, spin-polarised): 23 s on 16 vCPUs (Intel Xeon).", "r²SCAN single point (18 atoms, 160 k-points, spin-polarised): 18 s on 16 vCPUs (AMD EPYC).", "Together these used 11 vCPU-minutes."]}}